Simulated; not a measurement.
{"formula": "ScCrNbO6", "space_group": "P-31c", "property": "band gap and magnetic moments under pressure", "method": {"name": "r²SCAN+U (U = 1 eV on Cr), from cells of slightly less and more volume with the shape and atoms relaxed, at 0 K", "program": "dft", "known_error": "In our tests of r²SCAN on nine mostly stiff crystals without moments, the gap's dE/d ln V was on average 1.0 eV from the measured one and its dE/dP 7 meV per GPa, though a soft crystal's error per GPa can be many times that, and those tests say nothing of a magnet's slopes."}, "notes": ["The remaining notes are on the crystal's structure and ground state.", "r²SCAN+U can choose the wrong magnetic order, or give one to a crystal that really has none."], "caution": "Some of these results are doubtful; see the notes after them.", "values": {"gap_slope_with_pressure_meV_per_GPa": 2.1, "gap_slope_with_log_volume_eV": -0.38, "least_direct_gap_slope_with_log_volume_eV": -0.27, "log_moment_slope_with_log_volume": 0.42, "hydrostatic_bulk_modulus_GPa": 182}, "structure": {"cell": {"a": 5.031, "c": 9.1}, "sites": [["Sc", "2b", 0, 0, 0], ["Cr", "2c", "1/3", "2/3", 0.25], ["Nb", "2d", "2/3", "1/3", 0.25], ["O", "12i", 0.0105, 0.3538, 0.1343]], "relaxed_in": "r²SCAN+U (U = 1 eV on Cr)", "starting_structure": "a calculated one from the Alexandria database"}, "ground_state": {"method": "r²SCAN+U", "program": "dft", "energy_above_hull_meV_per_atom": 104, "band_gap_eV": 0.46, "magnetic_order": "ferromagnetic"}, "notes_on_the_results": {"notes": ["With 2% less and more volume (steps of 0.02 in ln V), and the shape and atoms relaxed, in the same magnetic order, the pressure changes by +3.80 and −3.49 GPa, which is a bulk modulus of 182 GPa. Each 1% of volume changes a by 0.22% and c by 0.56%.", "The r²SCAN+U gap changes by +6 meV when squeezed and by −9 meV when stretched, so dE/d ln V is −0.38 eV and dE/dP is 2.1 meV per GPa.", "The least direct gap changes by +4 meV when squeezed and by −7 meV when stretched, so its dE/d ln V is −0.27 eV and its dE/dP is 1.5 meV per GPa.", "The integral of the spin density's size, which is 0.26 μB per atom, changes by −0.81% when squeezed and by +0.88% when stretched, so d ln m/d ln V is 0.42. The net moment doesn't change.", "A slope of under 1 eV in the volume is within the method's error, so even its sign is unsure.", "The remaining notes are on the crystal's structure and ground state.", "In our tests on oxides of tetravalent or pentavalent Cr, so narrow a gap in r²SCAN with a U was typically a quarter of HSE06's. So it may be several times too narrow, though the only one that we could set against measurement was too wide."]}, "run_times": {"this_property": ["r²SCAN+U relaxation in a fixed cell, 5 runs (18 atoms, 256 k-points, spin-polarised): from 14 s (1 step) to 43 s (4 steps) on 16 vCPUs (Intel Xeon), summing to 2.2 min.", "r²SCAN+U single point with band energies, 3 runs (18 atoms, 256 k-points, bands at 24 k-points, spin-polarised): 17 to 31 s each on 16 vCPUs (Intel Xeon), summing to 67 s.", "Together these used 53 vCPU-minutes."]}}